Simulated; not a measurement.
{"property": "XPS core-level shifts at a defect", "host": "4H-SiC", "formula": "SiC", "space_group": "P6_3mc", "defect": "Be on a site of Si next to Ge on a site of Si", "symbol": "Be_Si–Ge_Si(-2)", "charge": -2, "series": ["Core-level shifts of Ge in 4H-SiC", "Core-level shifts of Be in 4H-SiC", "Core-level shifts of the host's atoms around a guest on a site of Si next to Ge on a site of Si in 4H-SiC"], "method": "Every value is calculated by DFT, and not measured, in the plane-wave PAW program VASP 6.6.1. The cell has 160 sites, on a lattice from r²SCAN in our DFT code, with one mean-value k-point, a cutoff of 410 eV, a finer grid for the density than usual and the PAW files Be_GW, C, Ge_d_GW and Si_GW. The start is the lowest state of this charge in an earlier search of many sites, shapes and spins, in r²SCAN and HSE06. Its relaxation is in the meta-GGA r²SCAN, as a closed shell. That state's bonds, charges and core levels are used to choose at most three atoms, within 5.5 Å of the defect. On that structure, r²SCAN, the screened hybrid HSE06 and the GGA PBEsol give each one's binding energy as the difference of two total energies (ΔSCF), without and with a whole core hole. Its electron leaves the cell, the valence electrons relax, and the atoms and the other core electrons are held. The hole has no spin, and there is no spin–orbit coupling. Such an energy holds a constant of the PAW file, so only its shift is given, from a reference in the same supercell. Our own code aligns each cell with the perfect one by its far atoms' core levels, and takes out the potential of a charged defect's images, as Kumagai and Oba's point charges (Phys. Rev. B 89, 195205) in the crystal's calculated static permittivity. Bader charges are from critic2, with the smooth valence density summed in the whole density's basins, so they can differ from all-electron ones. The warm-ups start from neutral atoms' density, which in a charged cell draws a harmless warning from VASP's mixer (BRMIX).", "definitions": "A positive shift is to a higher binding energy. It's that between two peaks of one sample, with one Fermi level, in the limit of few defects. A defect that moves the Fermi level also moves all the peaks together, which isn't counted. A charged defect's own potential is counted, with no screening by free carriers or by a nearby defect of the other sign. The initial-state part is from the Kohn–Sham core level in the ground state, and the screening part is the rest, which is negative where the electrons screen the hole better than at the reference. The final state is the one that an SCF with a closed shell reached, and there are no satellites, widths or intensities. Few atoms lie beside a dilute defect, so a shift doesn't show that its peak could be seen. A small v is a vacancy.", "lab_check": "This method missed its lab check, whose mark was a mean miss of 25%. On 36 shifts of a host's atom with one or two known bonds changed, r²SCAN's mean miss was 0.63 eV, or 56% of the measured shifts' mean size (59% in HSE06 and 52% in PBEsol). Of the 34 that were measured at 0.3 eV or more, it gave 33 the right sign and 1 almost no shift, but it gave the smaller shift of Si–H in silicon the wrong sign. All are lines of O, C, Si, Ge or As, so no metal's line was checked, and none was measured at a lone defect in a bulk crystal. They are of the same bond at a surface, at an interface or in a film, where its strain, screening and charge differ. Our shift was too large in 13 of the 14 where our defect was charged (mostly O–H), and too small in 15 of the 22 where it was neutral. On 6 shifts between two forms of a guest, mostly in heavily doped or implanted samples, r²SCAN's mean miss was 2.55 eV (89%), with every sign right. Most of that miss is from two shifts in SiO₂ between forms of opposite charge, which it made about 2.5 times too large.", "known_error": "In our tests in r²SCAN, a cell about twice as large moved 35 shifts at 16 charged defects by a mean 0.02 eV (1.5% of their mean size) and at most 0.08, and 12 shifts at 6 neutral ones by a mean 0.04 eV (6%) and at most 0.15, at a deep defect in silicon. A cutoff of 600 eV with harder PAW files for the light elements moved 20 shifts by a mean 0.01 eV (0.7%). Like atoms' core levels in the perfect cells differ by up to 0.04 eV, and mostly by under 0.01, so a shift of under 0.1 eV means little. Searching 61 defects again, with three times the random moves, found a lower state at 7 of their 183 stable charges (4%).", "notes": ["For Be 1s, r²SCAN's initial-state shifts are rough, and so are its screening parts. The whole shifts aren't affected."], "lines": [{"line": "Ge 2p", "atom": "Ge1", "which": "the defect's own Ge", "neighbours_in_r²SCAN": "4 C at 1.91 to 1.98 Å", "Bader_charge_in_r²SCAN_e": 1.49, "against": "the line of Ge_Si(0) in the same crystal", "shift_eV": {"r²SCAN": -0.98, "HSE06": -0.98, "PBEsol": -0.95}, "agreement_between_methods": "The three methods agree on the sign. They span 0.03 eV, or 3% of their mean size.", "parts_in_r²SCAN_eV": {"initial_state": -0.98, "screening": 0.0}, "alignment_and_images_included_in_r²SCAN_eV": -0.73, "reference_sites_in_r²SCAN": [{"neighbours": "4 C at 1.96 Å", "Bader_charge_e": 1.49}]}, {"line": "Be 1s", "atom": "Be2", "which": "the defect's own Be", "neighbours_in_r²SCAN": "4 C at 1.87 to 1.92 Å", "Bader_charge_in_r²SCAN_e": 1.65, "against": "the line of Be_Si(-2) in the same crystal", "shift_eV": {"r²SCAN": -0.07, "HSE06": -0.07, "PBEsol": -0.07}, "agreement_between_methods": "The three methods agree that it's within 0.1 eV of zero. They span 0.00 eV.", "alignment_and_images_included_in_r²SCAN_eV": -0.01, "reference_sites_in_r²SCAN": [{"neighbours": "4 C at 1.90 to 1.91 Å", "Bader_charge_e": 1.65}]}, {"line": "C 1s", "atom": "C3", "which": "the C whose bonds the defect changes most, or one of several such, which is on or near a site of its own, 1.9 Å from the nearest part of the defect", "neighbours_in_r²SCAN": "2 Si at 1.83 Å, 1 Be at 1.87 Å and 1 Ge at 1.91 Å", "Bader_charge_in_r²SCAN_e": -2.43, "against": "the line of C on the same kind of site in the perfect crystal", "shift_eV": {"r²SCAN": -1.68, "HSE06": -1.68, "PBEsol": -1.58}, "shift_from_the_mean_line_of_all_its_sites_eV": {"r²SCAN": -1.65, "HSE06": -1.66, "PBEsol": -1.55}, "agreement_between_methods": "The three methods agree on the sign. They span 0.10 eV, or 6% of their mean size.", "parts_in_r²SCAN_eV": {"initial_state": -1.58, "screening": -0.1}, "alignment_and_images_included_in_r²SCAN_eV": -0.76, "reference_sites_in_r²SCAN": [{"share": 0.5, "neighbours": "4 Si at 1.88 to 1.90 Å", "Bader_charge_e": -2.77, "shift_from_the_mean_eV": -0.03}, {"is_this_atom's": true, "share": 0.5, "neighbours": "4 Si at 1.89 Å", "Bader_charge_e": -2.77, "shift_from_the_mean_eV": 0.03}]}], "structure_in_r²SCAN": {"shape": "One Ge lies on a 4-fold site of Si, with 4 C at 1.91 to 1.98 Å. One Be lies on a 4-fold site of Si, with 4 C at 1.87 to 1.92 Å. Those two atoms are 3.05 Å apart. The site of Si that holds Ge is of kind 2 of 2, which has 4 C at 1.89 to 1.90 Å in the perfect crystal. The site of Si that holds Be is of kind 2 of 2, which has 4 C at 1.89 to 1.90 Å in the perfect crystal.", "largest_force_eV_per_Å": 0.02, "triplet_above_the_closed_shell_at_this_structure_and_k_point_eV": 2.73, "nearest_and_most_shifted_atoms": {"columns": "atom, x, y and z (Å from the defect's middle), Bader charge (e), and initial-state shift (eV; Be 1s, C 1s, Ge 2p and Si 2p) from its own site in the perfect crystal, or for one of the defect's own atoms from its reference", "rows": ["Ge1 0.764 -1.318 -0.003 +1.49 -0.98", "Be2 -0.764 1.318 0.004 +1.65 -0.08", "C3 0.777 0.483 -0.649 -2.43 -1.58", "C4 -0.767 3.097 -0.627 -2.79 -1.74", "C5 -2.318 0.401 -0.625 -2.78 -1.71", "C6 -0.762 1.299 1.922 -2.79 -1.71", "C7 -0.825 -2.285 -0.647 -2.48 -0.65", "C8 0.773 -1.363 1.970 -2.48 -0.64", "C9 2.365 -2.288 -0.645 -2.50 -0.62", "Si10 -2.268 3.938 -0.005 +2.77 -0.93", "Si11 0.739 3.940 -0.006 +2.77 -0.93", "Si12 2.278 1.302 -0.006 +2.77 -1.01", "Si13 -0.766 3.073 -2.464 +2.77 -0.91", "Si14 0.767 0.429 -2.478 +2.78 -0.98", "Si15 -0.765 3.037 2.501 +2.77 -0.91", "Si16 -3.801 1.283 -0.005 +2.76 -0.92", "Si17 0.739 0.438 2.519 +2.78 -0.99", "Si18 -2.315 -1.327 -0.007 +2.77 -1.00"]}, "references": {"Be_Si(-2)": "One Be lies on a 4-fold site of Si, with 4 C at 1.90 to 1.91 Å. The site of Si that holds Be is of kind 2 of 2, which has 4 C at 1.89 to 1.90 Å in the perfect crystal.", "Ge_Si(0)": "One Ge lies on a 4-fold site of Si, with 4 C at 1.96 Å. The site of Si that holds Ge is of kind 2 of 2, which has 4 C at 1.89 to 1.90 Å in the perfect crystal."}, "primitive_cell_Å": ["3.0779 0.0000 0.0000", "-1.5390 2.6655 0.0000", "0.0000 0.0000 10.0772"], "supercell_matrix": [[0, 4, 0], [2, -1, -1], [-5, -2, 0]], "nearest_image_Å": 12.3}, "run_times": ["r²SCAN relaxation in VASP, with core levels and a triplet's single point, 3 runs (160 atoms): 326 to 447 s each on 16 vCPUs (AMD EPYC).", "r²SCAN relaxation of the perfect cell in VASP, with core levels (160 atoms): 178 s on 16 vCPUs (AMD EPYC).", "r²SCAN single point in VASP, and its Bader charges in critic2, 4 runs (160 atoms): 292 to 429 s each on 16 vCPUs (AMD EPYC).", "r²SCAN single points without a core hole and with each, in VASP, from a semilocal warm-up, 4 runs (160 atoms): 279 to 649 s each on 16 vCPUs (AMD EPYC, Intel Xeon).", "HSE06 single point without a core hole, in VASP, from a semilocal warm-up, 4 runs (160 atoms): 427 to 673 s each on 16 vCPUs (AMD EPYC, Intel Xeon).", "HSE06 single point with a core hole, in VASP, from a semilocal warm-up, 7 runs (160 atoms): 405 to 837 s each on 16 vCPUs (AMD EPYC, Intel Xeon).", "PBEsol single points without a core hole and with each, in VASP, from a semilocal warm-up, 4 runs (160 atoms): 99 to 391 s each on 16 vCPUs (AMD EPYC, Intel Xeon).", "PBEsol single point without a core hole, in VASP, from a semilocal warm-up (160 atoms): 79 s on 16 vCPUs (AMD EPYC)."]}